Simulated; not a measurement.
{"formula": "LaNiPt2Al4", "space_group": "R-3m", "property": "orbital make-up of the electronic states", "method": {"name": "r²SCAN, with Löwdin's projections of the states", "program": "our DFT code", "known_error": "In our tests on 61 crystals, our DFT code and VASP agreed within 0.05 eV on a centre and 1 point on a share nine times in ten, but another choice of orbitals often changes a share by 10 to 60% of itself, and typically moves a centre by 0.1 eV, or by 0.3 for an early metal's d and 0.7 for a metal's p."}, "notes": ["Our DFT code projects the states on free atoms' orbitals, made orthogonal by Löwdin's method, and our own script averages over energy, so counts and shares are approximate.", "A shell's centre is the mean energy of the middle 80% of its filled states, over all its element's atoms, and its marks are the means around their 10% and 90% points. Its count includes its share of the bonds, so a formally empty shell has one too.", "Energies are from the Fermi level, and states are counted down to −12 eV, or −17 for La 5d and Al 3p. A shell may have gaps between its marks, so its centre is a mean and needn't be a level. Weight in a distant band can pull a mark far out, and the centre too.", "Densities of states are of both spins, and are converged to about 5%, except beside narrow peaks and in dips. Those at the Fermi level are averaged over about 0.1 eV, so beside a steep edge they take in its tail.", "The rest of the states lies in shells that aren't named, such as most elements' outer s, or in no orbital, as between the atoms. Most metals' empty p shells aren't projected on, so their neighbours' counts and shares take in part of that weight.", "The d shell of La is wide enough to take in part of the neighbours' states, so its weight in the filled states and at the Fermi level can be too high.", "The f shell of La is empty in the free atom, so its count is mixed in from other states, and its weight in the filled states and at the Fermi level depends much on the projection.", "These states are calculated without spin–orbit coupling, which would split Pt 5d."], "values": {"filled_shells": {"La 5d": {"electrons_per_atom": 2.2, "centre_eV": -1.81, "lower_mark_eV": -5.4, "upper_mark_eV": -0.2}, "La 4f": {"electrons_per_atom": 0.1, "centre_eV": -1.36, "lower_mark_eV": -4.5, "upper_mark_eV": -0.2}, "Ni 3d": {"electrons_per_atom": 9.0, "centre_eV": -2.24, "lower_mark_eV": -4.0, "upper_mark_eV": -1.2}, "Pt 5d": {"electrons_per_atom": 9.0, "centre_eV": -4.32, "lower_mark_eV": -6.1, "upper_mark_eV": -2.3}, "Al 3p": {"electrons_per_atom": 2.2, "centre_eV": -3.95, "lower_mark_eV": -8.2, "upper_mark_eV": -0.7}}, "states_at_the_fermi_level_per_eV_per_atom": 0.56, "mean_states_per_eV_per_atom_in_ranges_from_the_fermi_level": {"−1.5 to 0 eV": 0.47, "−0.3 to 0 eV": 0.52, "0 to 0.3 eV": 0.53, "0 to 1.5 eV": 0.37}, "shares_at_the_fermi_level_percent": {"Al 3p": 31, "La 5d": 25, "Ni 3d": 19, "Pt 5d": 13, "La 4f": 2, "the rest": 10}, "states_at_the_fermi_level_per_eV_per_atom_of_its_element": {"La 5d": 1.12, "La 4f": 0.091, "Ni 3d": 0.84, "Pt 5d": 0.29, "Al 3p": 0.35}}, "structure": {"cell": {"a": 4.219, "c": 27.247}, "sites": [["La", "3a", 0, 0, 0], ["Ni", "3b", 0, 0, 0.5], ["Pt", "6c", 0, 0, 0.2312], ["Al", "6c", 0, 0, 0.1363], ["Al", "6c", 0, 0, 0.4101]], "relaxed_in": "r²SCAN", "starting_structure": "a calculated one from the Alexandria database"}, "ground_state": {"method": "r²SCAN", "program": "our DFT code", "energy_above_hull_meV_per_atom": 107, "magnetic_order": "none"}, "notes_on_the_results": {"notes": ["Within 1.5 eV of the Fermi level the density of states, per eV and atom and averaged over about 0.1 eV, is highest (0.59) at −0.35 eV. It stays above half of that from −2.93 to +1.08 eV, which reaches beyond those 1.5 eV. Within 1.5 eV of the Fermi level it is lowest (0.26) at +1.20 eV."]}, "run_times": {"this_property": ["Our DFT code, r²SCAN single point with density of states (8 atoms, 10×10×10 k-mesh, 18×18×18 k-mesh for the density of states): 40 s on 16 vCPUs (Intel Xeon)."]}}